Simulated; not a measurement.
{"formula": "NaClO4·H2O", "space_group": "C2/c", "property": "relaxed structure and formation energy", "method": {"name": "r²SCAN", "program": "dft", "known_error": "On oxides and halides in our tests, it missed measured formation enthalpies by 0.07 eV per atom and volumes by 1% on average. Its competing phases and elements may have used any of our builds. Put on one zero, their energies agreed within 0.13 meV per atom in nine of ten, but about one magnetic run in fifty ended in another state."}, "notes": ["The hull is built from a list of measured and predicted phases of these elements, in the same method. Most of those were relaxed by a learned potential and then loosely by DFT, which in a few left the potential's cell as it was.", "The formation energy leaves out zero-point energy, which matters with so much hydrogen.", "A label such as Na1 counts that element's sites, in the structure's order.", "The formation energy is relative to bcc Na, H₂ molecules, Cl₂ molecules and O₂ molecules.", "Our list of phases has no other structure of this formula, so none was compared.", "The gap in r²SCAN is typically 20 to 30% too narrow, by our tests."], "structure": {"cell": {"a": 15.365, "b": 5.502, "c": 10.93, "beta": 109.79}, "sites": [["Na", "4c", 0.25, 0.25, 0], ["Na", "4e", 0, 0.5392, 0.25], ["H", "8f", 0.1072, 0.426, 0.5187], ["H", "8f", 0.1467, 0.3082, 0.422], ["Cl", "8f", 0.1274, 0.0262, 0.1962], ["O", "8f", 0.068, 0.1814, 0.6459], ["O", "8f", 0.0758, 0.2485, 0.1554], ["O", "8f", 0.1274, 0.4638, 0.4461], ["O", "8f", 0.1611, 0.0158, 0.3377], ["O", "8f", 0.2044, 0.0183, 0.1493]], "relaxed_in": "r²SCAN", "before_relaxation": {"source": "a measured one from the Crystallography Open Database", "space_group": "C2/c", "cell": {"a": 15.542, "b": 5.54, "c": 11.045, "beta": 110.67}, "sites": [["Na", "4c", 0.25, 0.25, 0], ["Na", "4e", 0, 0.5352, 0.25], ["H", "8f", 0.1078, 0.4673, 0.5196], ["H", "8f", 0.1438, 0.3176, 0.4388], ["Cl", "8f", 0.1254, 0.0227, 0.1935], ["O", "8f", 0.0663, 0.1793, 0.6505], ["O", "8f", 0.0757, 0.2435, 0.157], ["O", "8f", 0.1254, 0.4742, 0.4498], ["O", "8f", 0.1674, 0.0165, 0.3314], ["O", "8f", 0.1939, 0.0116, 0.1358]]}}, "values": {"formation_energy_eV_per_atom": -0.781, "energy_above_hull_meV_per_atom": 46, "cohesive_energy_eV_per_atom": 3.14, "band_gap_eV": 6.32, "gap_is_direct": false, "least_direct_gap_eV": 6.33, "density_g_per_cm3": 2.15, "volume_Å3_per_atom": 12.07, "magnetic_order": "none", "dimensions_of_bonding": 3, "is_polar": false, "nearest_neighbours_Å": {"H–O": 0.97, "Cl–O": 1.44, "Na–O": 2.35}, "neighbours": {"Na1": "6 O (2 at 2.35, 2 at 2.36 and 2 at 2.37 Å) [NaO₆ octahedron, angles 82 to 98°]", "Na2": "6 O (2 at 2.36, 2 at 2.40 and 2 at 2.41 Å) [NaO₆ octahedron, angles 82 to 101°]", "H1": "1 O at 0.97 Å, facing 1 O at 2.16 Å (O–H···O 154°)", "H2": "1 O at 0.97 Å, facing 1 O at 1.90 Å (O–H···O 167°)", "Cl": "4 O (2 at 1.44, 1 at 1.45 and 1 at 1.46 Å)", "O1, O2, O4 and O5": "1 Cl at 1.44 to 1.46 Å and 1 Na at 2.35 to 2.41 Å", "O3": "2 H at 0.97 Å (104° apart) and 2 Na at 2.37 and 2.40 Å (Na–O–Na 117°)"}, "lowest_mixture_of_other_formulas": [{"formula": "O2", "space_group": "C2/m", "share_of_atoms": 0.444, "formation_energy_eV_per_atom": -0.028, "structure_is_from": "the Materials Project"}, {"formula": "H2O", "space_group": "Cmc2_1", "share_of_atoms": 0.333, "formation_energy_eV_per_atom": -1.045, "structure_is_from": "the Materials Project"}, {"formula": "NaCl", "space_group": "Fm-3m", "share_of_atoms": 0.222, "formation_energy_eV_per_atom": -2.098, "structure_is_from": "the Materials Project"}], "energy_above_that_mixture_meV_per_atom": 46}, "measured": ["Measured at 298 K: a = 15.542 Å, b = 5.540 Å, c = 11.045 Å and β = 110.67° (Acta Crystallographica B 32, 2444, 1976; COD 2106483). The relaxed volume is 2.3% smaller. In the measured cell, the relaxed fractional coordinates put every atom within 0.23 Å of its measured place.", "Measured: density 2020 kg/m³, or 2.02 g/cm³ (298 K).", "Measured: density 2.02 g/cm³ (given as specific gravity).", "Measured: formation enthalpy -678 kJ/mol for NaClO4(H2O) (monoclinic, 298 K).", "Measured: formation enthalpy -678 kJ/mol for NaClO4(H2O), or -0.781 eV/atom (monoclinic, 298 K).", "Measured: volume 12.36 Å³/atom (diffraction)."], "notes_on_the_results": {"notes": ["DFT reaches this structure both by itself and after a learned potential has taken the relaxation's first steps. No distortion of lower symmetry was looked for, except any that an order of spins or orbitals brings, so the crystal may be unstable against one.", "Through its 6 O, each Na shares corners with 2 Na (Na–O–Na 117°) and 4 Cl. Through its 4 O, Cl shares corners with 4 Na.", "The relaxed crystal is itself among the listed phases, one from the Materials Project, and the Materials Project or the COD lists a sample in its space group.", "No moments survive from a start with parallel spins.", "The band gap is indirect, from a point near k = (0.7, 0, −0.56) to Γ. The least direct gap lies at Γ. Here k is in the reciprocal axes of the conventional cell."]}, "run_times": {"relaxation_and_ground_state": ["The learned potential PET-MAD, first guess at the structure, which DFT may not use (36 atoms): 14 s on 4 vCPUs (Intel Xeon).", "r²SCAN single point, 3 runs (36 atoms): from 10 s (25 k-points, spin-polarised) to 15 s (120 k-points) on 16 vCPUs (AMD EPYC), summing to 37 s.", "r²SCAN relaxation, 3 runs (36 atoms): from 11 s (16 k-points, 6 steps) to 23 s (30 k-points, 9 steps) on 16 vCPUs (AMD EPYC), summing to 49 s.", "r²SCAN single point with band energies, 2 runs (36 atoms, 24 k-points): 11 s (bands at 21 k-points) and 14 s (bands at 65 k-points) on 16 vCPUs (AMD EPYC).", "Together these used 31 vCPU-minutes."]}}